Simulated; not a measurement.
{"formula": "Y4BiN3", "space_group": "P6_3/mmc", "property": "orbital make-up of the electronic states", "method": {"name": "r²SCAN, with Löwdin's projections of the states", "program": "our DFT code", "known_error": "In our tests on 61 crystals, our DFT code and VASP agreed within 0.05 eV on a centre and 1 point on a share nine times in ten, but another choice of orbitals often changes a share by 10 to 60% of itself, and typically moves a centre by 0.1 eV, or by 0.3 for an early metal's d and 0.7 for a metal's p."}, "notes": ["Our DFT code projects the states on free atoms' orbitals, made orthogonal by Löwdin's method, and our own script averages over energy, so counts and shares are approximate.", "A shell's centre is the mean energy of the middle 80% of its filled states, over all its element's atoms, and its marks are the means around their 10% and 90% points. Its count includes its share of the bonds, so a formally empty shell has one too.", "What a shell has below the lowest energy that is counted, as in the 2s bands of N, O and F, is left out, so its count can be short.", "Energies are from the Fermi level, and states are counted down to −12 eV, or −17 for Bi 6s. A shell may have gaps between its marks, so its centre is a mean and needn't be a level. Weight in a distant band can pull a mark far out, and the centre too.", "Densities of states are of both spins, and are converged to about 5%, except beside narrow peaks and in dips. Those at the Fermi level are averaged over about 0.1 eV, so beside a steep edge they take in its tail.", "The rest of the states lies in shells that aren't named, such as most elements' outer s, or in no orbital, as between the atoms. Most metals' empty p shells aren't projected on, so their neighbours' counts and shares take in part of that weight.", "The d shell of Y is wide enough to take in part of the neighbours' states, so its weight in the filled states and at the Fermi level can be too high.", "These states are calculated without spin–orbit coupling, which would split Bi 6p."], "values": {"filled_shells": {"Y 4d": {"electrons_per_atom": 1.7, "centre_eV": -3.4, "lower_mark_eV": -5.1, "upper_mark_eV": -0.6}, "Bi 6s": {"electrons_per_atom": 1.7, "centre_eV": -11.64, "lower_mark_eV": -12.9, "upper_mark_eV": -8.5}, "Bi 6p": {"electrons_per_atom": 3.5, "centre_eV": -3.27, "lower_mark_eV": -5.1, "upper_mark_eV": -1.0}, "N 2p": {"electrons_per_atom": 4.1, "centre_eV": -3.78, "lower_mark_eV": -4.9, "upper_mark_eV": -3.0}}, "states_at_the_fermi_level_per_eV_per_atom": 0.28, "mean_states_per_eV_per_atom_in_ranges_from_the_fermi_level": {"−1.5 to 0 eV": 0.16, "−0.3 to 0 eV": 0.25, "0 to 0.3 eV": 0.32, "0 to 1.5 eV": 0.42}, "shares_at_the_fermi_level_percent": {"Y 4d": 71, "Bi 6p": 20, "N 2p": 6, "Bi 6s": 1, "the rest": 3}, "states_at_the_fermi_level_per_eV_per_atom_of_its_element": {"Y 4d": 0.39, "Bi 6s": 0.012, "Bi 6p": 0.43, "N 2p": 0.043}}, "structure": {"cell": {"a": 3.542, "c": 26.281}, "sites": [["Y", "4e", 0, 0, 0.1545], ["Y", "4f", "1/3", "2/3", 0.0513], ["Bi", "2c", "1/3", "2/3", 0.25], ["N", "2a", 0, 0, 0], ["N", "4f", "1/3", "2/3", 0.6094]], "relaxed_in": "r²SCAN", "starting_structure": "a calculated one from the Open Quantum Materials Database"}, "ground_state": {"method": "r²SCAN", "program": "our DFT code", "energy_above_hull_meV_per_atom": 136, "magnetic_order": "none"}, "notes_on_the_results": {"notes": ["Within 1.5 eV of the Fermi level the density of states, per eV and atom and averaged over about 0.1 eV, is highest (0.59) at +0.70 eV. It stays above half of that from +0.03 to +0.93 eV. Within 1.5 eV of the Fermi level it is lowest (0.071) at the lower end of that range."]}, "run_times": {"this_property": ["Our DFT code, r²SCAN single point with density of states (16 atoms, 432 k-points, 1,323-point k-mesh for the density of states): 24 s on 16 vCPUs (AMD EPYC)."]}}